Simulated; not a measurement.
{"formula": "Zr2GaC", "space_group": "P6_3/mmc", "property": "Bader charges", "method": {"name": "r²SCAN, with Bader's analysis of the density", "program": "our DFT code", "known_error": "In our tests on over 100 crystals, our DFT code's and VASP's mean charges of an element differed by 0.01 e in the median, and by about 0.3 e at most, in perchlorates, where our DFT code's match a calculation with all the electrons."}, "notes": ["A Bader charge is not an oxidation state: in a salt it's usually smaller, and in an alloy it also counts how the atoms share the space.", "Our own script averages the atoms' charges, and gives any maximum of the density on a bond between two like atoms of a non-metal or metalloid to those atoms.", "Electrons between the atoms, as in an electride, count as an atom's unless the density has a maximum there."], "values": {"mean_charges_e": {"Zr": 1.65, "Ga": -1.1, "C": -2.2}, "mean_basin_volumes_Å3": {"Zr": 14.0, "Ga": 25.3, "C": 14.7}}, "structure": {"cell": {"a": 3.332, "c": 14.15}, "sites": [["Zr", "4f", "1/3", "2/3", 0.5894], ["Ga", "2c", "1/3", "2/3", 0.25], ["C", "2a", 0, 0, 0]], "relaxed_in": "r²SCAN", "starting_structure": "a calculated one, made by putting other elements into a structure from the Materials Project or the Crystallography Open Database and relaxing it with the learned potential PET-OMat"}, "ground_state": {"method": "r²SCAN", "program": "our DFT code", "energy_above_hull_meV_per_atom": 38, "magnetic_order": "none"}, "run_times": {"this_property": ["Our DFT code, r²SCAN single point with Bader charges (8 atoms, 900 k-points): 16 s on 4 vCPUs (AMD EPYC)."]}}